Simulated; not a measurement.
{"formula": "CsOH", "space_group": "Cmc2_1", "property": "relaxed structure and ground state", "method": {"name": "r²SCAN+rVV10", "program": "dft", "in_general": "The crystal is relaxed with density functional theory in a plane-wave PAW code, using r²SCAN+rVV10, with spin. That is r²SCAN, a meta-GGA functional, with the nonlocal rVV10 term for dispersion forces. DFT starts from a learned potential's guess (PET-MAD or PET-OMat) where that lies near the starting structure, and from the starting structure too where the guess goes far. A few collinear magnetic orders are tried wherever a moment survives, and the relaxation keeps the starting symmetry unless such an order lowers it. All this is at 0 K, for perfectly ordered crystals, without zero-point energy, spin–orbit coupling or a Hubbard U.", "caveats": ["At room temperature it is in Cmcm, with each H in one of two places at random. This is an ordered model of it."]}, "values": {"volume_Å3_per_atom": 17.82, "density_g_per_cm3": 4.66, "formation_energy_eV_per_atom": -1.466, "cohesive_energy_eV_per_atom": 3.45, "band_gap_eV": 4.38, "least_direct_gap_eV": 4.45, "magnetic_order": "none"}, "structure": {"cell": {"a": 4.281, "b": 11.271, "c": 4.432}, "sites": [["Cs", "4a", 0, 0.1393, 0], ["O", "4a", 0, 0.4086, 0.0276], ["H", "4a", 0, 0.4677, 0.8675]], "relaxed_in": "r²SCAN+rVV10", "starting_structure": "a calculated one from the Materials Project", "before_relaxation": {"space_group": "Cmc2_1", "cell": {"a": 4.322, "b": 11.383, "c": 4.504}, "sites": [["Cs", "4a", 0, 0.1384, 0], ["O", "4a", 0, 0.4083, 0.0287], ["H", "4a", 0, 0.467, 0.8709]]}}, "notes_on_the_results": {"notes": ["Relaxed CsOH: space group Cmc2_1, 6 atoms in the primitive cell, 17.82 Å³ per atom, 4.66 g/cm³", "Neighbours: Cs has 7 O (3 at 3.04, 2 at 3.22 and 2 at 3.37 Å). O has 1 H at 0.97 Å and 7 Cs (3 at 3.04, 2 at 3.22 and 2 at 3.37 Å). H has 1 O at 0.97 Å, and faces 1 O at 2.05 Å (O–H···O 180°). The shortest Cs–Cs distance is 3.84 Å.", "Formation energy: −1.466 eV per atom, from bcc Cs (space group Im-3m), O₂ molecules and H₂ molecules.", "Magnetism: no moments survive from a start with parallel spins.", "Band gap (r²SCAN+rVV10): 4.38 eV, indirect, from Γ to the zone-boundary point k = (0, 1, 0). The least direct gap is 4.45 eV, at Γ. Here k is in the reciprocal axes of the conventional cell."]}, "run_times": {"this_calculation": ["r²SCAN+rVV10 single point, 2 runs (6 atoms): 9 s (96 k-points, spin-polarised) and 10 s (420 k-points) on 4 vCPUs (Intel Xeon).", "r²SCAN+rVV10 relaxation (6 atoms, 96 k-points, 6 steps): 11 s on 4 vCPUs (Intel Xeon).", "r²SCAN+rVV10 single point with band energies, 2 runs (6 atoms, 100 k-points): 4 s (bands at 23 k-points) and 6 s (bands at 104 k-points) on 4 vCPUs (AMD EPYC).", "Together these used 2.7 vCPU-minutes."]}}